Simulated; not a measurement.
{"formula": "BeTe", "space_group": "F-43m", "property": "point defect", "of": {"defect": "Be vacancy"}, "method": {"name": "HSE06 supercell at one k-point, with the atoms held where r²SCAN left them after a search in PBEsol, and corrected for its size", "program": "VASP 6.6.1, with our DFT code for the band gap and the permittivities, and pydefect 0.10.1 for the correction", "known_error": "This sort of defect wasn't checked systematically, but donors' levels deeper than 0.1 eV were 0.3 eV from measured ones on average, and anion vacancies' 0.5 eV; it binds localised holes less deeply than our study in r²SCAN, by up to 2 eV in the widest gaps."}, "notes": ["At a charge of 0 or above, the vacancy's holes can bond the anions around it in many ways. So further starting structures brought those anions together, or moved one towards the empty site. The most promising new structures, if any, were also relaxed in r²SCAN, and count where it finds them clearly lower. A still lower one isn't ruled out.", "The remaining notes are on the crystal's structure and ground state.", "The gap in r²SCAN is typically 20 to 30% too narrow, by our tests.", "With spin–orbit coupling a gap in r²SCAN is usually too narrow, so it needn't be nearer the real one than the gap without."], "caution": "Some of these results are doubtful; see the notes after them.", "structure": {"cell": {"a": 5.658}, "sites": [["Be", "4a", 0, 0, 0], ["Te", "4c", 0.25, 0.25, 0.25]], "relaxed_in": "r²SCAN", "starting_structure": "a calculated one from the Materials Project"}, "values": {"host_band_gap_eV": 2.7, "stable_charges": [0, -1, -2], "further_charges_may_be_stable": true, "transition_levels": [{"charges": "0/-1", "above_valence_band_eV": null, "below_conduction_band_eV": null}, {"charges": "-1/-2", "above_valence_band_eV": 1.04, "below_conduction_band_eV": 1.66}]}, "ground_state": {"method": "r²SCAN", "program": "our DFT code", "energy_above_hull_meV_per_atom": 0, "magnetic_order": "none"}, "notes_on_the_results": {"notes": ["Charges from +2 to −2 were calculated, in a supercell of 54 atoms whose images lie 12.0 Å apart. There, at one mean-value k-point, away from Γ, VASP relaxed 21 defect structures with PBEsol, and then, with r²SCAN, the best at each charge that the defect held. A relaxation stops, often at its first step in the second functional, once it is predicted to gain under 4 meV more in the first or 8 meV in the second, and that gain is counted. One that runs out of steps may have up to 50 meV left. The size correction (after Kumagai and Oba) uses a static permittivity of 8.2.", "VASP then ran HSE06 on three of the defect's structures and on the perfect cell, with the atoms held. Those are the states that were stable in r²SCAN or might become so, and the hybrid hasn't tested any other charge. The valence-band top is the perfect cell's highest level, moved by r²SCAN's step from its k-point to the true top, and the gap of 2.7 eV is HSE06's by our DFT code. These values leave out spin–orbit coupling, which narrows the ground state's gap by 0.29 eV.", "As the Fermi level rises through the gap, the defect's charge goes from 0 to −1, then −2. (0/−1) isn't settled: at a charge of 0, a further hole may well be held like the one before it, but this method can't show by how much. (−1/−2) lies 1.04 eV above the valence-band top and 1.66 eV below the conduction-band bottom. It isn't known whether the defect can turn positive.", "Counting from the valence-band top, the study from r²SCAN's energies, in the same gap, has (0/−1) not settled; (−1/−2) at 1.25 eV. That study's energy at a charge of −1 isn't plain r²SCAN's, whose self-interaction tends to spread a carrier. The trapped hole's energy is taken from its orbital, as calculated in the same structure without that carrier.", "At a charge of −2, its 4 nearest Te (at first 2.45 Å away) move about 0.05 Å inwards. At a charge of −1, with one unpaired electron and 54% of the atoms' spin on two Te, its 4 nearest Te (at first 2.45 Å away) move by under 0.05 Å on average.", "At a charge of −1 a carrier has a wide orbital, which in so small a cell gains up to 0.11 eV too much by exchange with itself, so it may be bound that much less. With self-interaction taken out, the study in r²SCAN traps a hole 1.25 eV from the valence-band top, at a charge of −1. Methods can differ by half an eV or more on such a carrier, even on one structure.", "HSE06 often makes so wide a gap too narrow, by a few tenths of an eV or, in the widest, by over 2 eV, so levels may lie further from one edge or both than is given, and one just inside the true gap may be missed."]}, "run_times": {"this_property": ["Our DFT code, r²SCAN single point (2 atoms, 6×6×6 k-mesh): 3 s on 4 vCPUs (Intel Xeon).", "Our DFT code, HSE06 single point (2 atoms, 6×6×6 k-mesh): 4 s on 16 vCPUs (Intel Xeon).", "Our DFT code, r²SCAN single point with band energies (2 atoms, 7×7×7 k-mesh, bands at 4 k-points): 6 s on 4 vCPUs (Intel Xeon).", "Our DFT code, r²SCAN DFPT Γ-point phonons, permittivity and Born charges with their ground state (2 atoms, 6×6×6 k-mesh, further k-points of its own for the field's response): 9 s on 4 vCPUs (Intel Xeon).", "pydefect, finite-size charge corrections, 25 runs: 2 to 4 s each on 4 vCPUs, summing to 57 s.", "Its runs, timed or not, include those on the perfect crystal, and the semilocal search for the defect's structures."]}}